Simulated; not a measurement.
{"formula": "PdAu2F8", "space_group": "C2/m", "property": "relaxed structure and formation energy", "method": {"name": "r²SCAN+rVV10", "program": "our DFT code", "known_error": "On layered crystals in our tests, it missed measured formation enthalpies by 0.08 eV per atom and volumes by 1.9% on average; but in 131 F-rich crystals, r²SCAN+rVV10, mostly without a U, made every volume smaller than the measured one, by 6% on average. Its competing phases and elements may have used any of our builds. Put on one zero, their energies agreed within 0.13 meV per atom in nine of ten, but about one magnetic run in fifty ended in another state."}, "notes": ["A learned potential took the relaxation's first steps, and DFT finished it. No distortion of lower symmetry was looked for, except any that an order of spins or orbitals brings, so the crystal may be unstable against one.", "The values with spin–orbit coupling rest on a further run, with no atom moved and the spins started along c. All the others leave it out. In our tests on six compounds, our DFT code and VASP differed by 0.01 eV per atom on average in the coupling's effect on the formation energy.", "The hull is built from a list of measured and predicted phases of these elements, in the same method. Most of those were relaxed by a learned potential and then loosely by DFT, which in a few left the potential's cell as it was.", "In our tests the cohesive energies of 22 transition metals missed by 0.4 eV per atom on average, and a compound carries its elements' errors in proportion.", "A label such as F1 counts that element's sites, in the structure's order.", "The formation energy is relative to fcc Pd (ferromagnetic in r²SCAN+rVV10, unlike the real metal; the moments lower that metal by about 10 meV per Pd atom), fcc Au and F₂ molecules.", "Without a U, the gap in r²SCAN+rVV10 of a compound with moments on an open d shell can be several times too narrow.", "With spin–orbit coupling a gap in r²SCAN+rVV10 is usually too narrow, so it needn't be nearer the real one than the gap without.", "r²SCAN+rVV10 can choose the wrong magnetic order, or give one to a crystal that really has none."], "values": {"formation_energy_eV_per_atom": -1.145, "energy_above_hull_meV_per_atom": 112, "cohesive_energy_eV_per_atom": 2.89, "band_gap_eV": 0.44, "gap_is_direct": false, "least_direct_gap_eV": 0.59, "density_g_per_cm3": 6.95, "volume_Å3_per_atom": 14.16, "magnetic_order": "antiferromagnetic", "kind_of_order_is_decided_in_this_method": true, "net_moment_μB_per_formula_unit": 0.0, "formation_energy_with_spin_orbit_eV_per_atom": -1.156, "band_gap_with_spin_orbit_eV": 0.33, "dimensions_of_bonding": 2, "is_polar": false, "nearest_neighbours_Å": {"Pd–F": 1.93, "Au–F": 2.03}, "neighbours": {"Pd": "6 F (4 at 1.93 and 2 at 2.00 Å) [PdF₆ octahedron, angles 81 to 99°]", "Au": "7 F at 2.03 to 2.64 Å", "F1": "1 Pd at 2.00 Å and 1 Au at 2.03 Å (Pd–F–Au 160°)", "F2": "2 Au at 2.04 and 2.14 Å (106° apart)", "F3": "1 Pd at 1.93 Å and 2 Au at 2.36 and 2.64 Å"}, "shortest_distances_of_other_pairs_Å": {"Au–Au": 3.34, "Pd–Au": 3.4}, "lowest_mixture_of_other_formulas": [{"formula": "Au3F8", "space_group": "P2_1/c", "share_of_atoms": 0.625, "formation_energy_eV_per_atom": -1.137, "structure_is_from": "the Materials Project"}, {"formula": "PdF3", "space_group": "R-3", "share_of_atoms": 0.364, "formation_energy_eV_per_atom": -1.502, "structure_is_from": "our own calculations"}, {"formula": "Au", "share_of_atoms": 0.011}], "energy_above_that_mixture_meV_per_atom": 112}, "measured": ["Measured on PdAu2F8 (P21/c): volume 14.45 Å³/atom (diffraction)."], "structure": {"cell": {"a": 8.854, "b": 7.364, "c": 4.887, "beta": 102.06}, "sites": [["Pd", "2a", 0, 0, 0], ["Au", "4i", 0.3162, 0, 0.5328], ["F", "4i", 0.1862, 0, 0.8287], ["F", "4i", 0.4495, 0, 0.2399], ["F", "8j", 0.1115, 0.171, 0.2682]], "relaxed_in": "r²SCAN+rVV10", "before_relaxation": {"source": "a calculated one from the Alexandria database", "space_group": "C2/m", "cell": {"a": 8.92, "b": 7.776, "c": 5.149, "beta": 101.67}, "sites": [["Pd", "2a", 0, 0, 0], ["Au", "4i", 0.3143, 0, 0.5159], ["F", "4i", 0.1788, 0, 0.7853], ["F", "4i", 0.4586, 0, 0.2465], ["F", "8j", 0.1228, 0.1638, 0.2475]]}}, "notes_on_the_results": {"notes": ["Through its 6 F, Pd shares edges with 2 Au, and corners with 6 Au. Through its 7 F, Au shares edges with 1 Pd and 3 Au, and corners with 3 Pd.", "The strongest bonds, judged by their lengths, form layers, and the shortest contact between those is Au–F at 2.64 Å.", "Another structure of this formula, a measured one (COD 1510405) in space group P2_1/c, lies 84 meV per atom below the crystal. That structure has a formation energy of −1.229 eV per atom and 13.6 Å³ per atom, and is listed with 22 atoms in its primitive cell. On its own mesh of k-points, that structure's gap is 0.8 eV in r²SCAN+rVV10 (a full calculation, which looks between those k-points, may find it up to 1 eV narrower, or closed).", "Against the structure on which the magnetic orders were first compared, the lowest one's relaxation shifts atoms by up to 0.11 Å.", "The band gap is indirect, from Γ to a point near k = (0.65, 0.04, −0.41). The least direct gap lies at a point near k = (0.94, 0, −0.14). Here k is in the reciprocal axes of the conventional cell."]}, "run_times": {"relaxation_and_ground_state": ["The learned potential PET-MAD, first guess at the structure, which DFT may not use (11 atoms): 15 s on 4 vCPUs (AMD EPYC).", "Our DFT code, r²SCAN+rVV10 single point, 2 runs (11 atoms): 7 s (120 k-points, light settings) and 16 s (60 k-points, spin-polarised) on 4 vCPUs (AMD EPYC).", "Our DFT code, r²SCAN+rVV10 single point, 16 runs (spin-polarised, light settings): from 6 s (11 atoms, 144 k-points) to 21 s (22 atoms, 60 k-points) on 16 vCPUs, summing to 2.9 min.", "Our DFT code, r²SCAN+rVV10 relaxation, 4 runs (11 atoms, spin-polarised): from 20 s (256 k-points, 2 steps) to 65 s (256 k-points, 12 steps) on 16 vCPUs (AMD EPYC), summing to 2.6 min.", "Our DFT code, r²SCAN+rVV10 single point with band energies, 4 runs (11 atoms, spin-polarised): from 12 s (80 k-points, bands at 13 k-points) to 34 s (256 k-points, bands at 223 k-points) on 16 vCPUs (AMD EPYC), summing to 90 s.", "Our DFT code, r²SCAN+rVV10+SOC single point with band energies, 2 runs (11 atoms, 80 k-points): 22 s (with a search for the band edges over many further k-points) and 23 s (bands at 13 k-points) on 16 vCPUs (AMD EPYC).", "Together these used 2.1 vCPU-hours."]}}